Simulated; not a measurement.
{"formula": "TmMgInBr6", "space_group": "P-31c", "property": "effective masses", "method": {"name": "r²SCAN+rVV10 without spin–orbit coupling or phonons, as the bare bands' conductivity masses, averaged over each edge's carriers at 300 K", "program": "Our DFT code and BoltzTraP2 26.3.1", "known_error": "We have no test with 4f electrons in the core, and in our tests against HSE06 with spin–orbit coupling, r²SCAN's mean masses were 8% off for the electrons of 12 semiconductors and 13% off for the holes of nine, which were mostly too light."}, "notes": ["A carrier's mass is the harmonic mean over directions.", "The distance to the next band is the least at one k-point, among the states within 0.1 eV of the edge.", "Spin–orbit coupling on its heavy atoms can change the masses markedly.", "Real 4f levels, which are left out, can lie within the gap, and then take the place of a band edge.", "The remaining notes are on the crystal's structure and ground state.", "Tm is calculated as trivalent, with its 4f electrons held in the core, so their moment and levels are left out. Its PAW file is pslibrary's, regenerated with an added f projector that was set by agreement with VASP.", "Tm's empty 4f level may really lie below the conduction band, and narrow the gap.", "The gap in r²SCAN+rVV10 is usually too narrow, unless a real 4f level lies inside it."], "structure": {"cell": {"a": 7.015, "c": 13.909}, "sites": [["Tm", "2c", "1/3", "2/3", 0.25], ["Mg", "2d", "2/3", "1/3", 0.25], ["In", "2b", 0, 0, 0], ["Br", "12i", 0.0079, 0.3762, 0.6371]], "relaxed_in": "r²SCAN+rVV10", "starting_structure": "a calculated one from the Alexandria database"}, "values": {"electron_mass_mₑ": 0.99, "electron_masses_by_direction_mₑ": {"in the ab plane": 0.89, "along c": 1.3}, "electron_density_of_states_mass_mₑ": 1.2, "effective_density_of_conduction_states_at_300_K_per_cm3": 3.2e+19, "conduction_bottom_at": "Γ", "distance_to_the_next_conduction_band_eV": 0.08, "hole_mass_mₑ": 0.78, "hole_masses_by_direction_mₑ": {"in the ab plane": 1.0, "along c": 0.54}, "hole_density_of_states_mass_mₑ": 0.78, "effective_density_of_valence_states_at_300_K_per_cm3": 1.7e+19, "valence_top_at": "Γ", "distance_to_the_next_valence_band_eV": 0.58}, "ground_state": {"method": "r²SCAN+rVV10", "program": "our DFT code", "energy_above_hull_meV_per_atom": 28, "magnetic_order_without_4f_moments": "none"}, "run_times": {"this_property": ["Our DFT code, r²SCAN+rVV10 single point with band energies, 6 runs (18 atoms, 32 k-points): from 14 s (bands at 17 k-points) to 49 s (bands at 320 k-points) on 16 vCPUs, summing to 3.1 min.", "BoltzTraP2, band interpolation and Boltzmann transport (18 atoms, 8 bands, 384 irreducible k-points): 10 s on 4 vCPUs (AMD EPYC).", "Together these used 50 vCPU-minutes."]}}